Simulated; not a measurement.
{"formula": "Cs2AgF4", "space_group": "Cmce", "property": "the paramagnet's gap, local moment and mass enhancement, from its frontier d bands alone", "method": {"name": "DMFT on the frontier bands, starting from the crystal as relaxed in r²SCAN", "program": "w2dynamics 1.1.5; Quantum ESPRESSO 7.5; our DFT code; TRIQS 4.0.2", "settings": {"bands": "r2scan", "kelvin": 600}, "run_in": "r²SCAN+DMFT on the frontier bands at 600 K", "by_quantity": ["band gap: r²SCAN+DMFT on the frontier bands at 600 K, paramagnetic"], "in_general": "Dynamical mean-field theory, by quantum Monte Carlo without magnetic order, on only the r²SCAN d bands at the Fermi level, which must stand apart. U and J come from the constrained RPA, raised by 15% (PBEsol's by 30%) where only some d orbitals count. Only density–density terms are kept. Correlations between atoms, spin–orbit coupling and other bands, which may narrow a gap, are left out. Quantum ESPRESSO gives the bands, our DFT code U and J, w2dynamics the impurity's solution, and TRIQS the lattice sums. Our own scripts choose the bands, run the loop, fit the self-energy, and derive gaps, masses and γ.", "caveats": ["Whether and by how much the calculated U and J are raised was chosen here to suit measured gaps and heat capacities, perhaps including this crystal's.", "An early structure has it in I4/mmm. This is the accepted orthorhombic one, with long and short Ag–F bonds in each layer."]}, "caution": "Some of these results are doubtful; see the notes after them.", "values": {"paramagnet's_state_by_DMFT_on_the_frontier_bands_(insulator_semimetal_bad_metal_damped_metal_or_Fermi_liquid)": "insulator", "paramagnet's_gap_by_DMFT_on_the_frontier_bands_in_eV": 3.3, "gap_clear_of_the_other_bands_in_DMFT_on_the_frontier_bands": false, "mass_enhancement_by_DMFT_on_the_frontier_bands": null, "electronic_heat_capacity_coefficient_γ_by_DMFT_on_the_frontier_bands_per_formula_unit_in_mJ/(mol_K²)": null, "paramagnet's_lasting_local_moment_along_one_axis_by_DMFT_on_the_frontier_bands_in_μB": 1.0, "instantaneous_local_moment_along_one_axis_by_DMFT_on_the_frontier_bands_in_μB": 1.0}, "structure": {"cell": {"a": 14.309, "b": 6.45, "c": 6.45}, "sites": [["Cs", "8d", 0.3571, 0, 0], ["Ag", "4a", 0, 0, 0], ["F", "8d", 0.1491, 0, 0], ["F", "8f", 0, 0.2307, 0.2307]], "relaxed_in": "r²SCAN", "starting_structure": "a calculated one from the Materials Project"}, "notes_on_the_results": {"notes": ["DMFT of the paramagnet at 600 K, by w2dynamics and TRIQS on the bands of Ag's highest d orbital alone, which in Quantum ESPRESSO's r²SCAN (with PBEsol's pseudopotentials) without spin are 0.44 eV wide and hold 1 electron in one orbital on each Ag. U = 3.5 eV comes from the constrained RPA, by our DFT code, whose 3.0 eV is raised by 15%, since it screens too much. That raise was chosen to suit known oxides, and near a Mott transition it decides whether there is a gap.", "The paramagnet is an insulator, with a gap of 3.3 eV, where the bands have none. That counts these bands alone. In r²SCAN the nearest others lie 1.1 eV below the Fermi level and 4.1 eV above it, so some may fall within the gap and narrow it.", "The number of electrons on each Ag fluctuates by ±0.03. The orbital exchanges electrons with the neighbours too seldom to be sampled, and takes the free ion's self-energy (Hubbard-I).", "Its moment is 1.00 μB at any instant, as a root mean square along one axis, and 1.00 μB of that lasts rather than being screened. The states peak at roughly −1.8 and +1.7 eV from the middle of the gap."], "on_the_method": {"caveats": ["The paramagnet is an insulator, with a gap of 3.3 eV, where the bands have none. That counts these bands alone."]}}, "run_times": {"this_calculation": ["Quantum ESPRESSO, r²SCAN ground state and orbital-projected bands (14 atoms): 12 min on 16 vCPUs (Intel Xeon)."]}}